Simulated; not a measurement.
{"formula": "FeAl5", "space_group": "I4/mcm", "property": "magnetic moments under pressure", "method": {"name": "r²SCAN, from cells of slightly less and more volume with the shape and atoms relaxed, at 0 K", "program": "dft", "known_error": "In our tests of r²SCAN on three strongly magnetic metals, the net moment's fall with pressure was within 12% of the measured one in two of them, but three times too small in YFe₂, and in 29 crystals whose d ln m/d ln V was 1 or more, another meta-GGA found no magnetic order in half, and typically differed by a factor of two in the rest."}, "notes": ["The remaining notes are on the crystal's structure and ground state.", "r²SCAN puts the magnetic metals Cr, Fe and Co too low in energy beside many of their compounds, so one that has been made can seem unstable, most of all where that element is among its competing phases.", "r²SCAN can give a metal moments that are too large, or that the real one lacks, and can choose the wrong order."], "structure": {"cell": {"a": 6.279, "c": 9.54}, "sites": [["Fe", "4a", 0, 0, 0.25], ["Al", "4c", 0, 0, 0], ["Al", "16l", 0.1557, 0.6557, 0.148]], "relaxed_in": "r²SCAN", "starting_structure": "a calculated one from the Alexandria database"}, "values": {"log_moment_slope_with_log_volume": 3.36, "hydrostatic_bulk_modulus_GPa": 94.9}, "ground_state": {"method": "r²SCAN", "program": "dft", "energy_above_hull_meV_per_atom": 53, "magnetic_order": "antiferromagnetic"}, "notes_on_the_results": {"notes": ["With 2% less and more volume (steps of 0.02 in ln V), and the shape and atoms relaxed, in the same magnetic order, the pressure changes by +1.98 and −1.81 GPa, which is a bulk modulus of 94.9 GPa. Each 1% of volume changes a by 0.37% and c by 0.26%.", "The integral of the spin density's size, which is 0.29 μB per atom, changes by −6.78% when squeezed and by +6.65% when stretched, so d ln m/d ln V is 3.36."]}, "run_times": {"this_property": ["r²SCAN relaxation in a fixed cell, 5 runs (24 atoms, 256 k-points, spin-polarised): from 18 s (1 step) to 38 s (4 steps) on 16 vCPUs (AMD EPYC), summing to 2.3 min."]}}